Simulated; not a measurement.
{"formula": "Ca3Mn2O7", "space_group": "Cmc2_1", "property": "surface energy and band edges", "of": {"face": "(1 1 0)", "termination": "O (out of CaO), with Ca (out of CaO) at 0.71 Å and O at 0.84 Å beneath it as cut"}, "method": {"name": "r²SCAN+U (U = 1.7 eV on Mn) on a slab, with HSE06 for the band edges that are marked so", "program": "dft", "known_error": "Magnets with a gap are untested, and on ten faces of other crystals ionisation energies were on average 0.8 eV too low in r²SCAN and 0.4 eV off in HSE06, and up to 1.7 and 1.1 too low. No slab in those tests had a U."}, "notes": ["The slab was started in the crystal's magnetic order, and no other was tried at the face.", "The band edges are the crystal's own, and leave out the face's states in the gap.", "The moments are sizes, for each element's outermost atoms, however deep those lie. Each is within a sphere whose radius is about 0.4 of its atom's shortest bond, so a change in that bond at the face changes the value by that alone.", "The cut isn't flat, but goes round some atoms.", "The cut breaks 22.9 Ca–O (2.30 to 2.88 Å) and 7.6 Mn–O (1.88 Å) bonds per nm², for the two new faces together.", "With a U, the d or f electrons at a face may have several states, and no other was sought.", "The slab is bare and stoichiometric. A learned potential (PET-OMat) chose its cut and starting positions, from which r²SCAN+U relaxed it, with its middle held. A reconstruction may have been missed.", "The remaining notes are on the crystal's structure and ground state.", "In our tests on oxides, the gap in r²SCAN with a U missed measured ones by 0.5 eV on average, and was about as often too wide as too narrow.", "r²SCAN+U can choose the wrong magnetic order, or give one to a crystal that really has none."], "structure": {"cell": {"a": 19.328, "b": 5.244, "c": 5.243}, "sites": [["Ca", "4a", 0, 0.253, 0], ["Ca", "8b", 0.1866, 0.2562, 0.9436], ["Mn", "8b", 0.098, 0.2492, 0.4688], ["O", "4a", 0, 0.1929, 0.46], ["O", "8b", 0.0866, 0.4618, 0.7574], ["O", "8b", 0.108, 0.0373, 0.1822], ["O", "8b", 0.1955, 0.2913, 0.4743]], "relaxed_in": "r²SCAN+U (U = 1.7 eV on Mn)", "starting_structure": "a measured one from the Crystallography Open Database", "slab": {"atoms": 96, "thickness_A": 20.2, "surface_cell": {"a": 5.24, "b": 10.01, "gamma": 90.0}}}, "values": {"surface_energy_J_per_m2": 1.41, "ionisation_energy_eV": 6.1, "electron_affinity_eV": 4.53, "ionisation_energy_hse06_eV": 6.85, "electron_affinity_hse06_eV": 4.18, "gap_at_face_eV": 1.12, "filled_surface_states_above_valence_top_eV": 0.46, "tensile_surface_stress_averaged_over_directions_N_per_m": 0.8, "outer_atoms_move_out_from_slab_middle_A": {"O": -0.15}, "moment_within_spheres_of_topmost_atoms_μB": {"Mn": 2.38}, "their_moment_within_spheres_in_the_crystal_μB": {"Mn": 2.52}}, "ground_state": {"method": "r²SCAN+U", "program": "dft", "energy_above_hull_meV_per_atom": 5, "magnetic_order": "antiferromagnetic"}, "run_times": {"this_property": ["The learned potential PET-OMat, first guess at the structure, which DFT may not use (24 atoms): 15 s on 4 vCPUs (AMD EPYC).", "The learned potential PET-OMat, screening and relaxations of candidate slabs, 5 runs: from 95 s (at most 200 atoms, 1 face) to 7.7 min (at most 96 atoms, 12 faces) on 16 vCPUs, summing to 15 min.", "r²SCAN+U relaxation in a fixed cell, 5 runs (spin-polarised, cell with vacuum): from 56 s (48 atoms, 16 k-points, 5 steps) to 2.2 min (96 atoms, 8 k-points, 6 steps) on 16 vCPUs (AMD EPYC), summing to 8.1 min.", "r²SCAN+U single point, 10 runs (spin-polarised): from 17 s (24 atoms, 48 k-points) to 2.1 min (96 atoms, 8 k-points, cell with vacuum) on 16 vCPUs (AMD EPYC), summing to 9.8 min.", "r²SCAN+U single point, 2 runs (24 atoms, 40 k-points, spin-polarised): 37 to 38 s each on 4 vCPUs (AMD EPYC).", "r²SCAN+U single point with band energies, 2 runs (spin-polarised, cell with vacuum): 2.4 min (72 atoms, 16 k-points, bands at 28 k-points) and 3.8 min (96 atoms, 8 k-points, bands at 18 k-points) on 16 vCPUs (AMD EPYC).", "r²SCAN+U single point with band energies (24 atoms, 32 k-points, bands at 1 k-point, spin-polarised): 28 s on 4 vCPUs (AMD EPYC).", "HSE06 single point with band energies (24 atoms, 32 k-points, bands at 2 k-points, spin-polarised): 83 s on 16 vCPUs (AMD EPYC).", "HSE06 single point, 2 runs (spin-polarised, cell with vacuum): 5.0 min (48 atoms, 9 k-points) and 5.4 min (72 atoms, 6 k-points) on 16 vCPUs.", "Together these used 14 vCPU-hours.", "These runs were for 4 cuts of its faces together."]}}